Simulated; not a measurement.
{"formula": "Na4NpO5", "space_group": "I4/m", "property": "lattice thermal conductivity", "of": {"temperature_K": 300}, "method": {"name": "the phonons' Boltzmann equation with three-phonon, four-phonon and isotope scattering but none by spins, and wave-like tunnelling between branches, on forces from r²SCAN", "program": "The DFT code, phono3py 4.13 and FourPhonon 1.3, with our own scripts for the force constants", "known_error": "In our test of r²SCAN near 300 K on 44 crystals that are bonded in three dimensions, it lay typically 13% above single crystals' measured values and 50% above polycrystals', and one in ten was off by a factor of 2. None of those was a metal or a magnet, or held hydrogen."}, "notes": ["The conductivity is a mean over directions, for the perfect lattice as it is at 0 K, whether or not that survives to this temperature.", "The force constants were fitted to the forces in 32 randomly displaced supercells, with Born charges found by perturbation theory with PBEsol+U, on the crystal as relaxed in that, with a U of 4 eV on Np.", "The strongest bonds set the cubic forces' share, which says little of a loosely held atom.", "The carriers' medians are weighted by the heat that each mode carries, and that of the free path needn't be the product of the other two. These medians follow whichever modes still carry the heat, so more scattering can raise them.", "Branches are counted from the lowest at each wavevector.", "The phonons' mesh has 882 wavevectors, and a listed mode's share of the heat is that of all its equivalent wavevectors together. The modes nearest Γ also stand for the longer waves that the mesh misses, so their shares, and those of the lowest frequencies, depend on the mesh.", "Tunnelling between branches is in the conductivity, and is left out of the shares of the heat and of the medians.", "An element's sites are numbered in the order in which the structure lists them.", "The heat capacity and the diffusivity too are the vibrations' alone.", "Np is taken as one isotope, and the defects that radioactive decay leaves in a real crystal, which lower its conductivity, are left out.", "Wavevectors q are in the reciprocal axes of the conventional cell.", "The vibrations are calculated without spin–orbit coupling, which can shift them with such heavy atoms.", "We haven't tested the vibrations of any compound of Np, Pu, Am or Cm against measurement.", "The remaining notes are on the crystal's structure and ground state.", "A partly filled 5f shell has several states in r²SCAN, and a calculation can end in one that is up to 0.1 eV per atom above the lowest, with another gap and another ranking of the magnetic orders.", "The ground state's moments on neptunium are the spins alone, without the orbital moments that spin–orbit coupling brings. The real moments on neptunium, and their order, may be quite different, or they may vanish.", "r²SCAN puts the filled 5f levels of neptunium too high and the empty ones too low, so the real gap may be much wider than r²SCAN's, as it was by 1.5 to 2 eV in our tests of three dioxides.", "With spin–orbit coupling a gap in r²SCAN is usually too narrow, so it needn't be nearer the real one than the gap without.", "r²SCAN can choose the wrong magnetic order, or give one to a crystal that really has none."], "caution": "The crystal's structure or ground state is in some doubt; see the notes after the results.", "values": {"conductivity_W_per_m_K": 6.2, "conductivity_by_axis_W_per_m_K": {"a": 5.2, "b": 5.2, "c": 8.1}, "isotopically_pure_conductivity_W_per_m_K": 6.2, "conductivity_in_100_nm_grains_W_per_m_K": 3.7, "conductivity_by_axis_within_one_100_nm_grain_W_per_m_K": {"a": 2.9, "b": 2.9, "c": 5.2}, "frequency_below_which_heat_is_carried_in_100_nm_grains_cm-1": {"50%": 72, "90%": 437}, "percent_of_heat_by_the_lowest_three_branches_in_100_nm_grains": 66, "lattice_thermal_diffusivity_mm2_per_s": 2.3, "isochoric_heat_capacity_MJ_per_m3_K": 2.69, "heat_carriers": {"median_free_path_nm": 53, "median_speed_km_per_s": 2.8, "median_lifetime_ps": 13, "percent_of_heat_capacity_that_carries_half_the_heat": 0.48}, "frequency_below_which_heat_is_carried_cm-1": {"50%": 51, "90%": 279}, "percent_of_heat_by_frequency_cm-1": {"0 to 50": 47, "50 to 100": 32, "100 to 150": 2, "150 to 200": 4, "200 to 250": 4, "250 to 300": 2, "300 to 350": 1, "350 to 400": 1, "400 to 450": 1, "450 to 500": 2, "over 500": 3}, "percent_of_heat_by_branch": {"1": 27, "2": 38, "3": 16, "4": 1, "5": 0, "6": 0, "7 to 30": 19}, "modes_that_carry_the_most_heat": [{"branch": 1, "at": "q = (1/7, 0, 0)", "equivalent_wavevectors": 4, "frequency_cm-1": 19, "speed_km_per_s": 2.9, "lifetime_ps": 240, "percent_of_heat": 8.5}, {"branch": 2, "at": "q = (1/7, 1/7, 0)", "equivalent_wavevectors": 4, "frequency_cm-1": 26, "speed_km_per_s": 2.9, "lifetime_ps": 220, "percent_of_heat": 6.4}, {"branch": 2, "at": "q = (0, 0, 1/9)", "equivalent_wavevectors": 2, "frequency_cm-1": 24, "speed_km_per_s": 3.0, "lifetime_ps": 200, "percent_of_heat": 4.8}, {"branch": 1, "at": "q = (0, 0, 1/9)", "equivalent_wavevectors": 2, "frequency_cm-1": 24, "speed_km_per_s": 3.0, "lifetime_ps": 200, "percent_of_heat": 4.8}, {"branch": 2, "at": "q = (1/7, 0, 1/9)", "equivalent_wavevectors": 8, "frequency_cm-1": 31, "speed_km_per_s": 3.0, "lifetime_ps": 46, "percent_of_heat": 3.4}, {"branch": 3, "at": "q = (1/7, 0, 1/9)", "equivalent_wavevectors": 8, "frequency_cm-1": 53, "speed_km_per_s": 5.1, "lifetime_ps": 13, "percent_of_heat": 2.9}, {"branch": 1, "at": "q = (2/7, 0, 0)", "equivalent_wavevectors": 4, "frequency_cm-1": 37, "speed_km_per_s": 2.8, "lifetime_ps": 92, "percent_of_heat": 2.2}, {"branch": 2, "at": "q = (1/7, 2/7, 0)", "equivalent_wavevectors": 4, "frequency_cm-1": 41, "speed_km_per_s": 2.7, "lifetime_ps": 89, "percent_of_heat": 2.0}], "heat_capacity_weighted_anharmonic_linewidth_percent_of_frequency": 2.9, "cubic_forces_at_classical_thermal_displacements_percent_of_harmonic": 16, "four_phonon_percent_of_heat_carrying_phonons_scattering": 14, "tunnelling_percent_of_conductivity": 5}, "structure": {"cell": {"a": 7.466, "c": 4.615}, "sites": [["Na", "8h", 0.1973, 0.4025, 0], ["Np", "2a", 0, 0, 0], ["O", "2b", 0, 0, 0.5], ["O", "8h", 0.0783, 0.7436, 0]], "relaxed_in": "r²SCAN", "starting_structure": "a measured one from the Crystallography Open Database"}, "ground_state": {"method": "r²SCAN", "program": "dft", "energy_above_hull_meV_per_atom": 0, "magnetic_order": "antiferromagnetic"}, "notes_on_the_results": {"notes": ["The forces are those of the antiferromagnetic state that was calculated, at 0 K. Its spins then have less symmetry than the crystal, so the fit averages the force constants over their domains, and misses the harmonic forces by 0.3%. Heat that the spins carry is left out, and so is their scattering of phonons. That scattering would lower the lattice's part, above all where the spins are disordered. In our test at 300 K, MnF₂, MnO and MnTe, and NiO and Fe₂O₃ with a U, came out at 0.7 to 1.4 times their measured conductivities, but Cr₂O₃ at 3.4 times.", "The conductivity would be 19% higher without four-phonon scattering, and 1% lower in the relaxation-time approximation.", "Our own correction for the longest sound waves, which phono3py's mesh samples poorly, gives 15% of the conductivity.", "The grains' walls are taken to scatter every phonon. The conductivity in grains includes 0.32 W/(m K) of tunnelling, which was calculated again with the walls' scattering added to the modes' widths. The values by axis within one grain include tunnelling.", "Tunnelling isn't calculated again for the mean values without four-phonon scattering and with one isotope of each element, but is held at 0.32 W/(m K).", "By the fitted force constants, the lowest optical mode at Γ is 118 cm⁻¹, moving the atoms mostly perpendicular to c, with 85% of its kinetic energy on Na and 12% on Np; and the lowest mode of the waves that double the cell, at q = (1/2, 1/2, 0), is 50 cm⁻¹, moving the atoms mostly perpendicular to c, with 68% of its kinetic energy on Np, 19% on O (15% on O2) and 13% on Na. A mode can be low because its atoms are heavy, so these shares needn't show which atom is held most loosely.", "A separate calculation of its harmonic spectrum, by frozen waves, found no imaginary mode at its own wavevectors.", "The remaining notes are on the crystal's structure and ground state.", "The ground state's band edges weren't searched for again with spin–orbit coupling, so its gap with that may be too wide."]}, "run_times": {"this_property": ["Drawing of randomly displaced supercells: 3 s on 4 vCPUs (AMD EPYC).", "r²SCAN single point, 36 runs (spin-polarised): from 1.8 min (120 atoms, 4 k-points) to 22 min (200 atoms, 4 k-points) on 16 vCPUs (AMD EPYC), summing to 4.1 h.", "PBEsol+U single point, 2 runs (40 atoms, 3×3×3 k-mesh, spin-polarised): 26 to 34 s each on 4 vCPUs (AMD EPYC).", "PBEsol+U single point (40 atoms, 72 k-points, spin-polarised): 21 s on 16 vCPUs (AMD EPYC).", "PBEsol+U search for the lowest filling of the orbitals (40 atoms, 4 k-points, spin-polarised, light settings): 18 s on 4 vCPUs (AMD EPYC).", "PBEsol+U relaxation (40 atoms, 3×3×3 k-mesh, spin-polarised, 5 steps): 51 s on 16 vCPUs (AMD EPYC).", "PBEsol+U single point with band energies, 2 runs (40 atoms, 72 k-points, spin-polarised): 22 s (bands at 8 k-points) and 38 s (bands at 28 k-points) on 16 vCPUs (AMD EPYC).", "PBEsol+U DFPT permittivity and Born charges with their ground state (40 atoms, 3×3×3 k-mesh, spin-polarised): 7.0 min on 16 vCPUs (AMD EPYC).", "phono3py and FourPhonon, phonon Boltzmann transport with three-phonon scattering and randomly sampled four-phonon processes, after a fit of force constants to given forces (10 atoms, 882 three-phonon q-points): 3.0 min on 16 vCPUs (AMD EPYC).", "Together these used 69 vCPU-hours."]}}